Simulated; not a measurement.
{"series": "on α-cristobalite SiO₂(101) with 4.9 single silanols per nm²: first a precursor of Si binds at O–H and loses Cl as HCl; and in this step H₂O replaces the grafted group's Cl with OH, releasing HCl", "what_changes": "the rest of the precursor", "about": "These values are gathered from the members' own records, and the series may have further members that aren't given here. A pair of members is compared in the methods that have both. The methods disagree on it if two put it in opposite orders, each by more than any stated margin, and it's otherwise too close to tell if one is within that margin. Signs are counted likewise. A percentage is null where the mean size is within the margin. Agreement between methods doesn't show that they're right.", "quantities": [{"quantity": "the barrier from the lowest earlier minimum on the surface to the saddle, in eV", "methods_and_checks": ["Plane-wave PAW DFT on slabs in VASP 6.6.1, with no zero-point terms. A learned potential proposed the structures, r²SCAN+rVV10 converged them, and any other method is a single point on those. This sort of step missed our check against measurements. Against 4 measured apparent activation energies, of silanes with silica's OH and of water with Al–CH₃, with zero-point terms added, r²SCAN+rVV10 was off by 0.27 eV on average (31% of their mean size), and too low in 2. On the same structures the error was 0.26 eV (30%) in HSE06-D3(BJ), 0.28 eV (33%) in rev-vdW-DF2, 0.48 eV (56%) in RPBE. Of 5 differences over 0.3 eV between those cases, r²SCAN+rVV10 had the right sign in 3, and was off by 0.45 eV (55%) on average. One reference was measured in supercritical CO₂, and one is our slope through two measured rates. No barrier of a metal precursor, or on a nitride, was checked. As a rough test of energies, one molecule's ligand exchanges in r²SCAN+rVV10 released this share of a whole cycle's measured heat, which includes the film's condensation: 72% for Al₂O₃. These checks, and any counts of repeated searches, are from calculations in our DFT code, another code. On our DFT code's structures for 81 cases, VASP's barriers and energies differed from that code's by a mean 0.016 eV in r²SCAN+rVV10 (1.4% of their mean size), by 0.009 eV or less in HSE06-D3(BJ) and RPBE (under 1%), and by 0.031 eV in rev-vdW-DF2 (3%). In the 38 quickest of 64 cases that were repeated whole, r²SCAN+rVV10's values differed by a median 0.013 eV (1%). But three of those searches ended with another path or site, and had values up to fourfold, or 1.5 eV, apart. RPBE has no dispersion term, so can put a state that dispersion binds, as it does a large adsorbed molecule, far too high. The methods' agreement is therefore also counted without it. A value “on a cluster” is a hybrid's on the slab, corrected to the named method on a cluster that is cut from it, and so isn't independent of that hybrid's."], "members": [{"member": "SiMeCl₃", "r²SCAN+rVV10": 0.87, "CCSD(T) on a cluster": 0.96, "HSE06-D3(BJ)": 0.94, "rev-vdW-DF2": 0.89, "RPBE": 1.04, "ωB97M-V on a cluster": 0.9}, {"member": "SiMe₂Cl₂", "note": "Its own record lists a doubt.", "r²SCAN+rVV10": 1.01, "CCSD(T) on a cluster": 1.14, "HSE06-D3(BJ)": 1.11, "rev-vdW-DF2": 1.02, "RPBE": 1.26, "ωB97M-V on a cluster": 1.09}], "agreement": {"margin": 0.03, "all methods but CCSD(T) on a cluster and RPBE and ωB97M-V on a cluster": {"on_each_member's_sign": {"agree": 2, "disagree": 0}, "on_each_pair's_order": {"agree": 1, "disagree": 0}}, "all methods": {"on_each_member's_sign": {"agree": 2, "disagree": 0}, "on_each_pair's_order": {"agree": 1, "disagree": 0}}, "HSE06-D3(BJ) against r²SCAN+rVV10": {"on_each_member's_sign": {"agree": 2, "disagree": 0}, "on_each_pair's_order": {"agree": 1, "disagree": 0}, "mean_difference": 0.085, "mean_absolute_difference_as_percent_of_the_mean_size": 9.0, "mean_absolute_difference_in_changes_between_members_as_percent_of_their_mean_size": 21.4}, "rev-vdW-DF2 against r²SCAN+rVV10": {"on_each_member's_sign": {"agree": 2, "disagree": 0}, "on_each_pair's_order": {"agree": 1, "disagree": 0}, "mean_difference": 0.015, "mean_absolute_difference_as_percent_of_the_mean_size": 1.6, "mean_absolute_difference_in_changes_between_members_as_percent_of_their_mean_size": 7.1}, "CCSD(T) on a cluster against r²SCAN+rVV10": {"on_each_member's_sign": {"agree": 2, "disagree": 0}, "on_each_pair's_order": {"agree": 1, "disagree": 0}, "mean_difference": 0.11, "mean_absolute_difference_as_percent_of_the_mean_size": 11.7, "mean_absolute_difference_in_changes_between_members_as_percent_of_their_mean_size": 28.6}, "RPBE against r²SCAN+rVV10": {"on_each_member's_sign": {"agree": 2, "disagree": 0}, "on_each_pair's_order": {"agree": 1, "disagree": 0}, "mean_difference": 0.21, "mean_absolute_difference_as_percent_of_the_mean_size": 22.3, "mean_absolute_difference_in_changes_between_members_as_percent_of_their_mean_size": 57.1}, "ωB97M-V on a cluster against r²SCAN+rVV10": {"on_each_member's_sign": {"agree": 2, "disagree": 0}, "on_each_pair's_order": {"agree": 1, "disagree": 0}, "mean_difference": 0.055, "mean_absolute_difference_as_percent_of_the_mean_size": 5.9, "mean_absolute_difference_in_changes_between_members_as_percent_of_their_mean_size": 35.7}}}, {"quantity": "the largest rise on the whole way from the reactants to the products, any desorption included, in eV", "methods_and_checks": ["Plane-wave PAW DFT on slabs in VASP 6.6.1, with no zero-point terms. A learned potential proposed the structures, r²SCAN+rVV10 converged them, and any other method is a single point on those. This sort of step missed our check against measurements. Against 4 measured apparent activation energies, of silanes with silica's OH and of water with Al–CH₃, with zero-point terms added, r²SCAN+rVV10 was off by 0.27 eV on average (31% of their mean size), and too low in 2. On the same structures the error was 0.26 eV (30%) in HSE06-D3(BJ), 0.28 eV (33%) in rev-vdW-DF2, 0.48 eV (56%) in RPBE. Of 5 differences over 0.3 eV between those cases, r²SCAN+rVV10 had the right sign in 3, and was off by 0.45 eV (55%) on average. One reference was measured in supercritical CO₂, and one is our slope through two measured rates. No barrier of a metal precursor, or on a nitride, was checked. As a rough test of energies, one molecule's ligand exchanges in r²SCAN+rVV10 released this share of a whole cycle's measured heat, which includes the film's condensation: 72% for Al₂O₃. These checks, and any counts of repeated searches, are from calculations in our DFT code, another code. On our DFT code's structures for 81 cases, VASP's barriers and energies differed from that code's by a mean 0.016 eV in r²SCAN+rVV10 (1.4% of their mean size), by 0.009 eV or less in HSE06-D3(BJ) and RPBE (under 1%), and by 0.031 eV in rev-vdW-DF2 (3%). In the 38 quickest of 64 cases that were repeated whole, r²SCAN+rVV10's values differed by a median 0.013 eV (1%). But three of those searches ended with another path or site, and had values up to fourfold, or 1.5 eV, apart. RPBE has no dispersion term, so can put a state that dispersion binds, as it does a large adsorbed molecule, far too high. The methods' agreement is therefore also counted without it. A value “on a cluster” is a hybrid's on the slab, corrected to the named method on a cluster that is cut from it, and so isn't independent of that hybrid's."], "members": [{"member": "SiMeCl₃", "r²SCAN+rVV10": 0.87, "CCSD(T) on a cluster": 0.96, "HSE06-D3(BJ)": 0.94, "rev-vdW-DF2": 0.89, "RPBE": 1.04, "ωB97M-V on a cluster": 0.9}, {"member": "SiMe₂Cl₂", "note": "Its own record lists a doubt.", "r²SCAN+rVV10": 1.01, "CCSD(T) on a cluster": 1.14, "HSE06-D3(BJ)": 1.11, "rev-vdW-DF2": 1.02, "RPBE": 1.26, "ωB97M-V on a cluster": 1.09}], "agreement": {"margin": 0.03, "all methods but CCSD(T) on a cluster and RPBE and ωB97M-V on a cluster": {"on_each_member's_sign": {"agree": 2, "disagree": 0}, "on_each_pair's_order": {"agree": 1, "disagree": 0}}, "all methods": {"on_each_member's_sign": {"agree": 2, "disagree": 0}, "on_each_pair's_order": {"agree": 1, "disagree": 0}}, "HSE06-D3(BJ) against r²SCAN+rVV10": {"on_each_member's_sign": {"agree": 2, "disagree": 0}, "on_each_pair's_order": {"agree": 1, "disagree": 0}, "mean_difference": 0.085, "mean_absolute_difference_as_percent_of_the_mean_size": 9.0, "mean_absolute_difference_in_changes_between_members_as_percent_of_their_mean_size": 21.4}, "rev-vdW-DF2 against r²SCAN+rVV10": {"on_each_member's_sign": {"agree": 2, "disagree": 0}, "on_each_pair's_order": {"agree": 1, "disagree": 0}, "mean_difference": 0.015, "mean_absolute_difference_as_percent_of_the_mean_size": 1.6, "mean_absolute_difference_in_changes_between_members_as_percent_of_their_mean_size": 7.1}, "CCSD(T) on a cluster against r²SCAN+rVV10": {"on_each_member's_sign": {"agree": 2, "disagree": 0}, "on_each_pair's_order": {"agree": 1, "disagree": 0}, "mean_difference": 0.11, "mean_absolute_difference_as_percent_of_the_mean_size": 11.7, "mean_absolute_difference_in_changes_between_members_as_percent_of_their_mean_size": 28.6}, "RPBE against r²SCAN+rVV10": {"on_each_member's_sign": {"agree": 2, "disagree": 0}, "on_each_pair's_order": {"agree": 1, "disagree": 0}, "mean_difference": 0.21, "mean_absolute_difference_as_percent_of_the_mean_size": 22.3, "mean_absolute_difference_in_changes_between_members_as_percent_of_their_mean_size": 57.1}, "ωB97M-V on a cluster against r²SCAN+rVV10": {"on_each_member's_sign": {"agree": 2, "disagree": 0}, "on_each_pair's_order": {"agree": 1, "disagree": 0}, "mean_difference": 0.055, "mean_absolute_difference_as_percent_of_the_mean_size": 5.9, "mean_absolute_difference_in_changes_between_members_as_percent_of_their_mean_size": 35.7}}}, {"quantity": "the saddle's energy from the gas, in eV", "methods_and_checks": ["Plane-wave PAW DFT on slabs in VASP 6.6.1, with no zero-point terms. A learned potential proposed the structures, r²SCAN+rVV10 converged them, and any other method is a single point on those. This sort of step missed our check against measurements. Against 4 measured apparent activation energies, of silanes with silica's OH and of water with Al–CH₃, with zero-point terms added, r²SCAN+rVV10 was off by 0.27 eV on average (31% of their mean size), and too low in 2. On the same structures the error was 0.26 eV (30%) in HSE06-D3(BJ), 0.28 eV (33%) in rev-vdW-DF2, 0.48 eV (56%) in RPBE. Of 5 differences over 0.3 eV between those cases, r²SCAN+rVV10 had the right sign in 3, and was off by 0.45 eV (55%) on average. One reference was measured in supercritical CO₂, and one is our slope through two measured rates. No barrier of a metal precursor, or on a nitride, was checked. As a rough test of energies, one molecule's ligand exchanges in r²SCAN+rVV10 released this share of a whole cycle's measured heat, which includes the film's condensation: 72% for Al₂O₃. These checks, and any counts of repeated searches, are from calculations in our DFT code, another code. On our DFT code's structures for 81 cases, VASP's barriers and energies differed from that code's by a mean 0.016 eV in r²SCAN+rVV10 (1.4% of their mean size), by 0.009 eV or less in HSE06-D3(BJ) and RPBE (under 1%), and by 0.031 eV in rev-vdW-DF2 (3%). In the 38 quickest of 64 cases that were repeated whole, r²SCAN+rVV10's values differed by a median 0.013 eV (1%). But three of those searches ended with another path or site, and had values up to fourfold, or 1.5 eV, apart. RPBE has no dispersion term, so can put a state that dispersion binds, as it does a large adsorbed molecule, far too high. The methods' agreement is therefore also counted without it. A value “on a cluster” is a hybrid's on the slab, corrected to the named method on a cluster that is cut from it, and so isn't independent of that hybrid's."], "members": [{"member": "SiMeCl₃", "r²SCAN+rVV10": 0.13, "CCSD(T) on a cluster": 0.26, "HSE06-D3(BJ)": 0.23, "rev-vdW-DF2": 0.19, "RPBE": 0.72, "ωB97M-V on a cluster": 0.19}, {"member": "SiMe₂Cl₂", "note": "Its own record lists a doubt.", "r²SCAN+rVV10": 0.26, "CCSD(T) on a cluster": 0.44, "HSE06-D3(BJ)": 0.38, "rev-vdW-DF2": 0.31, "RPBE": 0.92, "ωB97M-V on a cluster": 0.37}], "agreement": {"margin": 0.03, "all methods but CCSD(T) on a cluster and RPBE and ωB97M-V on a cluster": {"on_each_member's_sign": {"agree": 2, "disagree": 0}, "on_each_pair's_order": {"agree": 1, "disagree": 0}}, "all methods": {"on_each_member's_sign": {"agree": 2, "disagree": 0}, "on_each_pair's_order": {"agree": 1, "disagree": 0}}, "HSE06-D3(BJ) against r²SCAN+rVV10": {"on_each_member's_sign": {"agree": 2, "disagree": 0}, "on_each_pair's_order": {"agree": 1, "disagree": 0}, "mean_difference": 0.11, "mean_absolute_difference_as_percent_of_the_mean_size": 56.4, "mean_absolute_difference_in_changes_between_members_as_percent_of_their_mean_size": 15.4}, "rev-vdW-DF2 against r²SCAN+rVV10": {"on_each_member's_sign": {"agree": 2, "disagree": 0}, "on_each_pair's_order": {"agree": 1, "disagree": 0}, "mean_difference": 0.055, "mean_absolute_difference_as_percent_of_the_mean_size": 28.2, "mean_absolute_difference_in_changes_between_members_as_percent_of_their_mean_size": 7.7}, "CCSD(T) on a cluster against r²SCAN+rVV10": {"on_each_member's_sign": {"agree": 2, "disagree": 0}, "on_each_pair's_order": {"agree": 1, "disagree": 0}, "mean_difference": 0.155, "mean_absolute_difference_as_percent_of_the_mean_size": 79.5, "mean_absolute_difference_in_changes_between_members_as_percent_of_their_mean_size": 38.5}, "RPBE against r²SCAN+rVV10": {"on_each_member's_sign": {"agree": 2, "disagree": 0}, "on_each_pair's_order": {"agree": 1, "disagree": 0}, "mean_difference": 0.625, "mean_absolute_difference_as_percent_of_the_mean_size": 320.5, "mean_absolute_difference_in_changes_between_members_as_percent_of_their_mean_size": 53.8}, "ωB97M-V on a cluster against r²SCAN+rVV10": {"on_each_member's_sign": {"agree": 2, "disagree": 0}, "on_each_pair's_order": {"agree": 1, "disagree": 0}, "mean_difference": 0.085, "mean_absolute_difference_as_percent_of_the_mean_size": 43.6, "mean_absolute_difference_in_changes_between_members_as_percent_of_their_mean_size": 38.5}}}, {"quantity": "the adsorption energy, in eV", "methods_and_checks": ["Plane-wave PAW DFT on slabs in VASP 6.6.1, with no zero-point terms. A learned potential proposed the structures, r²SCAN+rVV10 converged them, and any other method is a single point on those. This sort of step missed our check against measurements. Against 4 measured apparent activation energies, of silanes with silica's OH and of water with Al–CH₃, with zero-point terms added, r²SCAN+rVV10 was off by 0.27 eV on average (31% of their mean size), and too low in 2. On the same structures the error was 0.26 eV (30%) in HSE06-D3(BJ), 0.28 eV (33%) in rev-vdW-DF2, 0.48 eV (56%) in RPBE. Of 5 differences over 0.3 eV between those cases, r²SCAN+rVV10 had the right sign in 3, and was off by 0.45 eV (55%) on average. One reference was measured in supercritical CO₂, and one is our slope through two measured rates. No barrier of a metal precursor, or on a nitride, was checked. As a rough test of energies, one molecule's ligand exchanges in r²SCAN+rVV10 released this share of a whole cycle's measured heat, which includes the film's condensation: 72% for Al₂O₃. These checks, and any counts of repeated searches, are from calculations in our DFT code, another code. On our DFT code's structures for 81 cases, VASP's barriers and energies differed from that code's by a mean 0.016 eV in r²SCAN+rVV10 (1.4% of their mean size), by 0.009 eV or less in HSE06-D3(BJ) and RPBE (under 1%), and by 0.031 eV in rev-vdW-DF2 (3%). In the 38 quickest of 64 cases that were repeated whole, r²SCAN+rVV10's values differed by a median 0.013 eV (1%). But three of those searches ended with another path or site, and had values up to fourfold, or 1.5 eV, apart. RPBE has no dispersion term, so can put a state that dispersion binds, as it does a large adsorbed molecule, far too high. The methods' agreement is therefore also counted without it. A value “on a cluster” is a hybrid's on the slab, corrected to the named method on a cluster that is cut from it, and so isn't independent of that hybrid's."], "members": [{"member": "SiMeCl₃", "r²SCAN+rVV10": -0.74, "CCSD(T) on a cluster": -0.7, "HSE06-D3(BJ)": -0.71, "rev-vdW-DF2": -0.7, "RPBE": -0.32, "ωB97M-V on a cluster": -0.7}, {"member": "SiMe₂Cl₂", "note": "Its own record lists a doubt.", "r²SCAN+rVV10": -0.75, "CCSD(T) on a cluster": -0.7, "HSE06-D3(BJ)": -0.73, "rev-vdW-DF2": -0.71, "RPBE": -0.34, "ωB97M-V on a cluster": -0.71}], "agreement": {"margin": 0.03, "all methods but CCSD(T) on a cluster and RPBE and ωB97M-V on a cluster": {"on_each_member's_sign": {"agree": 2, "disagree": 0}, "on_each_pair's_order": {"agree": 0, "disagree": 0, "too_close_to_tell": 1}}, "all methods": {"on_each_member's_sign": {"agree": 2, "disagree": 0}, "on_each_pair's_order": {"agree": 0, "disagree": 0, "too_close_to_tell": 1}}, "HSE06-D3(BJ) against r²SCAN+rVV10": {"on_each_member's_sign": {"agree": 2, "disagree": 0}, "on_each_pair's_order": {"agree": 0, "disagree": 0, "too_close_to_tell": 1}, "mean_difference": 0.025, "mean_absolute_difference_as_percent_of_the_mean_size": 3.4, "mean_absolute_difference_in_changes_between_members_as_percent_of_their_mean_size": null}, "rev-vdW-DF2 against r²SCAN+rVV10": {"on_each_member's_sign": {"agree": 2, "disagree": 0}, "on_each_pair's_order": {"agree": 0, "disagree": 0, "too_close_to_tell": 1}, "mean_difference": 0.04, "mean_absolute_difference_as_percent_of_the_mean_size": 5.4, "mean_absolute_difference_in_changes_between_members_as_percent_of_their_mean_size": null}, "CCSD(T) on a cluster against r²SCAN+rVV10": {"on_each_member's_sign": {"agree": 2, "disagree": 0}, "on_each_pair's_order": {"agree": 0, "disagree": 0, "too_close_to_tell": 1}, "mean_difference": 0.045, "mean_absolute_difference_as_percent_of_the_mean_size": 6.0, "mean_absolute_difference_in_changes_between_members_as_percent_of_their_mean_size": null}, "RPBE against r²SCAN+rVV10": {"on_each_member's_sign": {"agree": 2, "disagree": 0}, "on_each_pair's_order": {"agree": 0, "disagree": 0, "too_close_to_tell": 1}, "mean_difference": 0.415, "mean_absolute_difference_as_percent_of_the_mean_size": 55.7, "mean_absolute_difference_in_changes_between_members_as_percent_of_their_mean_size": null}, "ωB97M-V on a cluster against r²SCAN+rVV10": {"on_each_member's_sign": {"agree": 2, "disagree": 0}, "on_each_pair's_order": {"agree": 0, "disagree": 0, "too_close_to_tell": 1}, "mean_difference": 0.04, "mean_absolute_difference_as_percent_of_the_mean_size": 5.4, "mean_absolute_difference_in_changes_between_members_as_percent_of_their_mean_size": null}}}, {"quantity": "the reaction energy, in eV", "methods_and_checks": ["Plane-wave PAW DFT on slabs in VASP 6.6.1, with no zero-point terms. A learned potential proposed the structures, r²SCAN+rVV10 converged them, and any other method is a single point on those. This sort of step missed our check against measurements. Against 4 measured apparent activation energies, of silanes with silica's OH and of water with Al–CH₃, with zero-point terms added, r²SCAN+rVV10 was off by 0.27 eV on average (31% of their mean size), and too low in 2. On the same structures the error was 0.26 eV (30%) in HSE06-D3(BJ), 0.28 eV (33%) in rev-vdW-DF2, 0.48 eV (56%) in RPBE. Of 5 differences over 0.3 eV between those cases, r²SCAN+rVV10 had the right sign in 3, and was off by 0.45 eV (55%) on average. One reference was measured in supercritical CO₂, and one is our slope through two measured rates. No barrier of a metal precursor, or on a nitride, was checked. As a rough test of energies, one molecule's ligand exchanges in r²SCAN+rVV10 released this share of a whole cycle's measured heat, which includes the film's condensation: 72% for Al₂O₃. These checks, and any counts of repeated searches, are from calculations in our DFT code, another code. On our DFT code's structures for 81 cases, VASP's barriers and energies differed from that code's by a mean 0.016 eV in r²SCAN+rVV10 (1.4% of their mean size), by 0.009 eV or less in HSE06-D3(BJ) and RPBE (under 1%), and by 0.031 eV in rev-vdW-DF2 (3%). In the 38 quickest of 64 cases that were repeated whole, r²SCAN+rVV10's values differed by a median 0.013 eV (1%). But three of those searches ended with another path or site, and had values up to fourfold, or 1.5 eV, apart. RPBE has no dispersion term, so can put a state that dispersion binds, as it does a large adsorbed molecule, far too high. The methods' agreement is therefore also counted without it. A value “on a cluster” is a hybrid's on the slab, corrected to the named method on a cluster that is cut from it, and so isn't independent of that hybrid's."], "members": [{"member": "SiMeCl₃", "r²SCAN+rVV10": -0.38, "HSE06-D3(BJ)": -0.33, "rev-vdW-DF2": -0.33, "RPBE": -0.28}, {"member": "SiMe₂Cl₂", "note": "Its own record lists a doubt.", "r²SCAN+rVV10": -0.2, "CCSD(T) on a cluster": -0.18, "HSE06-D3(BJ)": -0.11, "rev-vdW-DF2": -0.15, "RPBE": -0.06, "ωB97M-V on a cluster": -0.15}], "agreement": {"margin": 0.03, "all methods but RPBE and CCSD(T) on a cluster and ωB97M-V on a cluster": {"on_each_member's_sign": {"agree": 2, "disagree": 0}, "on_each_pair's_order": {"agree": 1, "disagree": 0}}, "all methods": {"on_each_member's_sign": {"agree": 2, "disagree": 0}, "on_each_pair's_order": {"agree": 1, "disagree": 0}}, "HSE06-D3(BJ) against r²SCAN+rVV10": {"on_each_member's_sign": {"agree": 2, "disagree": 0}, "on_each_pair's_order": {"agree": 1, "disagree": 0}, "mean_difference": 0.07, "mean_absolute_difference_as_percent_of_the_mean_size": 24.1, "mean_absolute_difference_in_changes_between_members_as_percent_of_their_mean_size": 22.2}, "rev-vdW-DF2 against r²SCAN+rVV10": {"on_each_member's_sign": {"agree": 2, "disagree": 0}, "on_each_pair's_order": {"agree": 1, "disagree": 0}, "mean_difference": 0.05, "mean_absolute_difference_as_percent_of_the_mean_size": 17.2, "mean_absolute_difference_in_changes_between_members_as_percent_of_their_mean_size": 0.0}, "RPBE against r²SCAN+rVV10": {"on_each_member's_sign": {"agree": 2, "disagree": 0}, "on_each_pair's_order": {"agree": 1, "disagree": 0}, "mean_difference": 0.12, "mean_absolute_difference_as_percent_of_the_mean_size": 41.4, "mean_absolute_difference_in_changes_between_members_as_percent_of_their_mean_size": 22.2}}}]}